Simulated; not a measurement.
{"formula": "MgIrCuSn", "space_group": "F-43m", "property": "plasma frequency and Fermi velocity", "method": {"name": "r²SCAN", "program": "The DFT code and BoltzTraP2 26.3.1", "known_error": "In our tests on 28 metals, its plasma frequencies missed the measured ones by 13% in the median and were mostly too high, most of all in the magnets Fe and FeSn, at 1.7 and 2.6 times the measured."}, "notes": ["BoltzTraP2 interpolated the bands from 288 irreducible k-points. The sums over the Fermi surface are at 300 K, without spin–orbit coupling. The plasma frequency is Drude's, unscreened. All electrons are taken to have one mean free path λ, which isn't calculated. Correlations that make electrons heavier are left out."], "caution": "The crystal's structure or ground state is in some doubt; see the notes after the results.", "structure": {"cell": {"a": 6.326}, "sites": [["Mg", "4a", 0, 0, 0], ["Ir", "4c", 0.25, 0.25, 0.25], ["Cu", "4d", 0.75, 0.75, 0.75], ["Sn", "4b", 0.5, 0.5, 0.5]], "relaxed_in": "r²SCAN", "starting_structure": "a calculated one from the Alexandria database"}, "values": {"plasma_frequency_eV": 6.82, "rms_fermi_velocity_1e5_m_per_s": 8.58, "resistivity_times_mean_free_path_1e-16_ohm_m2": 9.32}, "ground_state": {"method": "r²SCAN", "program": "dft", "energy_above_hull_meV_per_atom": 106, "magnetic_order": "none"}, "notes_on_the_results": {"notes": ["On their own k-mesh, these sums have 0.38 states per eV and atom at the Fermi level.", "The remaining notes are on the crystal's structure and ground state.", "The crystal's relaxation moved far from the starting structure.", "The crystal's relaxation began in space group I-4m2 with 4 atoms in the primitive cell, and ended within 0.03 Å of the higher symmetry of space group F-43m."]}, "run_times": {"this_property": ["r²SCAN single point with band energies, 3 runs (4 atoms, 9×9×9 k-mesh): from 16 s (bands at 114 k-points) to 31 s (bands at 320 k-points) on 4 vCPUs, summing to 63 s.", "BoltzTraP2, band interpolation and Boltzmann transport, 2 runs (4 atoms, 3 bands): 9 s (114 irreducible k-points) and 9 s (288 irreducible k-points) on 4 vCPUs (Intel Xeon).", "Together these used 5.4 vCPU-minutes."]}}